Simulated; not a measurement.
{"formula": "CaCuSi2", "space_group": "P2_1/m", "property": "plasma frequency and Fermi velocity", "method": {"name": "r²SCAN", "program": "The DFT code and BoltzTraP2 26.3.1", "known_error": "In our tests on 28 metals, its plasma frequencies missed the measured ones by 13% in the median and were mostly too high, most of all in the magnets Fe and FeSn, at 1.7 and 2.6 times the measured."}, "notes": ["BoltzTraP2 interpolated the bands from 395 irreducible k-points. The sums over the Fermi surface are at 300 K, without spin–orbit coupling. The plasma frequency is Drude's, unscreened. All electrons are taken to have one mean free path λ, which isn't calculated. Correlations that make electrons heavier are left out."], "values": {"plasma_frequency_eV": 3.64, "rms_fermi_velocity_1e5_m_per_s": 6.99, "resistivity_times_mean_free_path_1e-16_ohm_m2": 27.7, "lowest_plasma_frequency_eV": 1.62, "highest_plasma_frequency_eV": 5.14, "resistivity_times_mean_free_path_along_best_axis_1e-16_ohm_m2": 14.3, "resistivity_times_mean_free_path_along_worst_axis_1e-16_ohm_m2": 104}, "structure": {"cell": {"a": 4.199, "b": 3.847, "c": 8.911, "beta": 101.64}, "sites": [["Ca", "2e", 0.0908, 0.25, 0.208], ["Cu", "2e", 0.3684, 0.25, 0.6543], ["Si", "2e", 0.462, 0.25, 0.9234], ["Si", "2e", 0.8023, 0.25, 0.509]], "relaxed_in": "r²SCAN", "starting_structure": "a calculated one from the Alexandria database"}, "ground_state": {"method": "r²SCAN", "program": "dft", "energy_above_hull_meV_per_atom": 34, "magnetic_order": "none"}, "notes_on_the_results": {"notes": ["The plasma frequency is 5.14 eV along b, 3.26 along a and 1.62 normal to the ab plane, with a root mean square of 3.64. On their own k-mesh, these sums have 0.18 states per eV and atom at the Fermi level.", "The resistivity times λ is 14.3 × 10⁻¹⁶ Ω m² along b, 34.4 along a and 104 normal to the ab plane, with a harmonic mean of 27.7."]}, "run_times": {"this_property": ["r²SCAN single point with band energies, 3 runs (8 atoms, 320 k-points): from 7 s (bands at 158 k-points) to 10 s (bands at 395 k-points) on 16 vCPUs (AMD EPYC), summing to 26 s.", "BoltzTraP2, band interpolation and Boltzmann transport, 2 runs (8 atoms, 3 bands): 4 s (158 irreducible k-points) and 4 s (395 irreducible k-points) on 4 vCPUs (AMD EPYC).", "Together these used 7.5 vCPU-minutes."]}}